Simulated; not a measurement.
{"formula": "CeYbPo3", "space_group": "Cmcm", "property": "magnetic ground state among collinear orders", "method": {"name": "r²SCAN+rVV10", "program": "dft", "known_error": "On compounds of Ce, Yb and the actinides in our tests, it told rightly whether a magnet has a net moment or is an antiferromagnet in 29 of 41, and gave moments to 30 of 43 that have no magnetic order."}, "notes": ["The moments are spins alone, and a site's is that within a sphere whose radius is about 0.4 of its atom's shortest bond.", "Nearly all the compounds of Po from which the hull is built are copies of like elements' compounds, so a missing competing phase is likelier than usual.", "r²SCAN leaves the 4f electron of trivalent Ce at the Fermi level, which can make an insulator a metal. A partly filled 4f shell has several states in r²SCAN, and a calculation can end in one that is up to 0.1 eV per atom above the lowest. r²SCAN binds trivalent Yb too weakly, by about 0.6 eV for each Yb atom beyond its usual error, and divalent YbCl₂ by 0.4, in our tests against measurement. It also puts Yb's filled 4f levels too high, which narrows the gap of a compound of divalent Yb or closes it.", "r²SCAN+rVV10 can give a metal moments that are too large, or that the real one lacks, and can choose the wrong order.", "The moment on Ce is the spin alone, without the orbital moment, which opposes the spin and is usually larger."], "caution": "Some of these results are doubtful; see the notes after them.", "structure": {"cell": {"a": 4.408, "b": 14.545, "c": 10.986}, "sites": [["Ce", "4c", 0, 0.249, 0.25], ["Yb", "4a", 0, 0, 0], ["Po", "4c", 0, 0.911, 0.25], ["Po", "8f", 0, 0.3523, 0.5651]], "relaxed_in": "r²SCAN+rVV10", "starting_structure": "a guess, made by putting other elements into another crystal's structure, with its cell estimated from like compounds, by learned potentials and a fit to DFT's volumes"}, "values": {"magnetic_order": "antiferromagnetic", "kind_of_order_is_decided_in_this_method": true, "net_moment_μB_per_formula_unit": 0.0, "site_moments_μB": {"Ce": [0.95, -0.95], "Yb": [0.4, -0.4]}, "list_of_orders_from_another_structure_or_filling": [{"order": "the ground state's order (spins opposed in all of the Ce–Ce pairs at 4.37 Å, all of the Ce–Yb pairs at 4.56 Å and half at 5.10 Å)", "energy_meV_per_magnetic_atom": -77}, {"order": "spins opposed in all of the Ce–Ce pairs at 4.37 Å, half of the Ce–Yb pairs at 4.56 Å and half at 5.10 Å", "energy_meV_per_magnetic_atom": -77}, {"order": "spins opposed in all of the Ce–Ce pairs at 4.37 Å, none of the Ce–Yb pairs at 4.56 Å and half at 5.10 Å", "energy_meV_per_magnetic_atom": -75}, {"order": "parallel spins", "energy_meV_per_magnetic_atom": 0}]}, "ground_state": {"method": "r²SCAN+rVV10", "program": "dft", "energy_above_hull_meV_per_atom": 63}, "notes_on_the_results": {"notes": ["By their coarse meshes of k-points, the list's energies can be several meV off.", "The runs in the list of orders had another structure, spin state or filling of the orbitals than the ground state, so their energies don't measure the coupling of its spins.", "Three compounds that might be among its lowest competing phases, CeYb₂Po₄ (structure by analogy, space group I-42d, with 14 atoms in its primitive cell), CeYb₃Po₆ (structure by analogy, space group P2_1/m, with 20 atoms in its primitive cell) and Ce₁₀Po₁₉ (structure by analogy, space group P4_2/n, with 58 atoms in its primitive cell), went uncalculated, so the energy above the hull may be too low.", "Spins are opposed in all of the Ce–Ce pairs at 4.41 Å and in half at 5.92 Å. The spins form (110) layers 2.1 Å apart, two up and two down.", "This is the lowest state found from 11 collinear starts. The list's distances and energies, per Ce, are from rougher runs with fewer k-points, on the structure to which parallel spins first relaxed. With the full k-points, this state lies 6.2 meV per Ce below parallel spins. The list leaves out further states, from −69 up.", "Parallel spins gain 64 meV per Ce by a distortion that changes the crystal's symmetry, to which an opposed order led, and the comparison allows for that. Much of that gain may come from another filling of the f orbitals, and not from the atoms' moves.", "In its magnetic order, a distortion shifts atoms by up to 0.01 Å, which is averaged out in the structure that is given.", "Its bands and formation energy have no values with spin–orbit coupling, since the further runs for that didn't find the crystal's magnetic state again.", "The sizes of their spin moments in μB with the coupling, and in brackets without it, are: Ce 1.00 (0.94), Yb 0.26 (0.41), net 0.29 (0.37) per formula unit."]}}